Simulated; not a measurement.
{"formula": "ZnCr2O4", "space_group": "Fd-3m", "property": "relaxed structure and ground state", "method": {"name": "vdW-DF-cx", "program": "VASP 6.6.1", "in_general": "The crystal is relaxed with density functional theory in VASP, a plane-wave PAW code, using vdW-DF-cx, a nonlocal van der Waals functional, with spin. DFT starts from a learned potential's guess (PET-MAD or PET-OMat) where that lies near the starting structure, and from the starting structure too where the guess goes far. A few collinear magnetic orders are tried wherever a moment survives, and the relaxation keeps the starting symmetry unless such an order lowers it. All this is at 0 K, for perfectly ordered crystals, without zero-point energy, spin–orbit coupling or a Hubbard U. VASP gives the energies, forces and stresses, and our own optimiser moves the atoms and the cell, with the stress corrected for the finite cutoff.", "caveats": ["This functional's exchange is a GGA's, which makes a magnetic insulator's gap far too narrow, or closes it. In our test rev-vdW-DF2 gave NiCl₂ 1.0 eV, where HSE06 gave 4.2."]}, "notes": ["This functional's exchange is a GGA's, which makes a magnetic insulator's gap far too narrow, or closes it. In our test rev-vdW-DF2 gave NiCl₂ 1.0 eV, where HSE06 gave 4.2."], "values": {"volume_Å3_per_atom": 10.19, "density_g_per_cm3": 5.44, "formation_energy_eV_per_atom": -1.96, "band_gap_eV": 1.57, "least_direct_gap_eV": 1.57, "magnetic_order": "antiferromagnetic", "net_spin_moment_μB_per_formula_unit": 0.0, "largest_atomic_spin_moment_μB": 2.32}, "structure": {"origin_choice": 2, "cell": {"a": 8.293}, "sites": [["Zn", "8a", 0.125, 0.125, 0.125], ["Cr", "16d", 0.5, 0.5, 0.5], ["O", "32e", 0.2611, 0.2611, 0.2611]], "relaxed_in": "vdW-DF-cx", "starting_structure": "a measured one from the Crystallography Open Database", "before_relaxation": {"space_group": "Fd-3m", "origin_choice": 2, "cell": {"a": 8.329}, "sites": [["Zn", "8a", 0.125, 0.125, 0.125], ["Cr", "16d", 0.5, 0.5, 0.5], ["O", "32e", 0.2666, 0.2666, 0.2666]]}}, "measured": ["Measured at 298 K: a = 8.329 Å (Levy, American Mineralogist, 2005; COD 9003703). The relaxed volume is 1.3% smaller. In the measured cell, the relaxed fractional coordinates put every atom within 0.08 Å of its measured place."], "notes_on_the_results": {"notes": ["Relaxed ZnCr₂O₄: space group Fd-3m, 14 atoms in the primitive cell, 10.19 Å³ per atom, 5.44 g/cm³", "Neighbours: Zn has 4 O at 1.96 Å [ZnO₄ tetrahedron]. Cr has 6 O at 1.99 Å [CrO₆ octahedron, angles 85 to 95°]. O has 1 Zn at 1.96 Å and 3 Cr at 1.99 Å. The shortest Cr–Cr distance is 2.93 Å, Zn–Cr 3.44 Å and Zn–Zn 3.59 Å.", "Formation energy: −1.960 eV per atom, from hcp Zn (space group P6_3/mmc), antiferromagnetic bcc Cr (space group Im-3m) and O₂ molecules.", "Magnetism: antiferromagnetic, with no net moment. Spins are opposed in 2/3 of the Cr–Cr pairs at 2.93 Å. The spins form (210) layers 0.9 Å apart, two up and two down. The moments within atomic spheres, whose radii are about 0.4 of each atom's shortest bond and so grow with it, are Cr ±2.32 μB.", "This is the lowest state found from six collinear starts. On the structure relaxed from parallel spins, rougher runs with fewer k-points give the states these energies in meV per Cr, by the share of Cr–Cr pairs that are opposed: this order (2/3 at 2.94 Å and 1/3 at 5.10 Å), −63; 2/3 at 2.94 Å and 2/3 at 5.10 Å, −58; half at 2.94 Å and half at 5.10 Å, −45; 1/3 at 2.94 Å and 2/3 at 5.10 Å, −34; parallel, 0. With each relaxed and with the full k-points, this state lies 73 meV per Cr below parallel spins. The list leaves out the state without moments, which lies at +1192.", "This order strains the crystal by up to 0.6% and shifts atoms by up to 0.02 Å, which is averaged out in the structure above.", "Band gap (vdW-DF-cx): 1.57 eV, direct. That is in the zone of the magnetic cell, which is twice as large as the crystal's primitive cell and folds its bands."]}, "run_times": {"this_calculation": ["VASP, vdW-DF-cx single point, 7 runs (14 atoms): from 28 s (4×4×4 k-mesh, light settings) to 93 s (128 k-points, spin-polarised) on 16 vCPUs, summing to 7.4 min.", "VASP, vdW-DF-cx single point, 4 runs (28 atoms, spin-polarised): from 2.6 min (32 k-points, light settings) to 4.4 min (72 k-points) on 32 vCPUs (Intel Xeon), summing to 13 min.", "The learned potential PET-OMat, finite-difference Hessian to precondition DFT's relaxation, 4 runs: from 9 s (14 atoms) to 13 s (28 atoms) on 4 vCPUs (AMD EPYC), summing to 43 s.", "VASP, vdW-DF-cx relaxation, 2 runs (14 atoms, spin-polarised): 3.1 min (3×3×3 k-mesh, 4 steps) and 3.8 min (4×4×4 k-mesh, 3 steps) on 16 vCPUs.", "VASP, vdW-DF-cx relaxation, 2 runs (28 atoms, 3×3×3 k-mesh, spin-polarised, 4 steps): 7.0 to 8.7 min each on 32 vCPUs.", "VASP, vdW-DF-cx single point with band energies (28 atoms, 72 k-points, bands at 106 k-points, spin-polarised): 22 min on 32 vCPUs (Intel Xeon).", "Together these used 31 vCPU-hours."]}}